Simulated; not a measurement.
{"formula": "LaMg5", "space_group": "P6/mmm", "property": "relaxed structure and formation energy", "method": {"name": "r²SCAN", "program": "dft", "known_error": "On alloys and other crystals with few anions or none in our tests, it missed measured formation enthalpies by 0.05 eV per atom and volumes by 1.5% on average. Its competing phases and elements may have used any of our builds. Put on one zero, their energies agreed within 0.13 meV per atom in nine of ten, but about one magnetic run in fifty ended in another state."}, "notes": ["The hull is built from a list of measured and predicted phases of these elements, in the same method. Most of those were relaxed by a learned potential and then loosely by DFT, which in a few left the potential's cell as it was.", "The states at the Fermi level are averaged over about 0.1 eV.", "A label such as Mg1 counts that element's sites, in the structure's order.", "The formation energy is relative to double hcp La and hcp Mg."], "structure": {"cell": {"a": 6.056, "c": 4.962}, "sites": [["La", "1a", 0, 0, 0], ["Mg", "2c", "1/3", "2/3", 0], ["Mg", "3g", 0.5, 0, 0.5]], "relaxed_in": "r²SCAN", "before_relaxation": {"source": "a calculated one from the Open Quantum Materials Database", "space_group": "P-62m", "cell": {"a": 6, "c": 5.014}, "sites": [["La", "1a", 0, 0, 0], ["Mg", "2c", "1/3", "2/3", 0], ["Mg", "3g", 0.438, 0, 0.5]]}}, "values": {"formation_energy_eV_per_atom": -0.083, "energy_above_hull_meV_per_atom": 35, "cohesive_energy_eV_per_atom": 2.16, "band_gap_eV": 0.0, "states_at_fermi_level_per_eV_per_atom": 0.52, "unenhanced_sommerfeld_coefficient_mJ_per_K2_per_mol_of_atoms": 1.23, "density_g_per_cm3": 2.74, "volume_Å3_per_atom": 26.27, "magnetic_order": "none", "dimensions_of_bonding": 3, "is_polar": false, "nearest_neighbours_Å": {"Mg–Mg": 3.03, "La–Mg": 3.5}, "neighbours": {"La": "18 Mg (6 at 3.50 and 12 at 3.91 Å)", "Mg1": "9 Mg (6 at 3.04 and 3 at 3.50 Å) and 3 La at 3.50 Å", "Mg2": "8 Mg (4 at 3.03 and 4 at 3.04 Å) and 4 La at 3.91 Å [icosahedron]"}, "lowest_mixture_of_other_formulas": [{"formula": "La2Mg17", "space_group": "P6_3/mmc", "share_of_atoms": 0.576, "formation_energy_eV_per_atom": -0.093, "structure_is_from": "the Materials Project"}, {"formula": "LaMg3", "space_group": "Fm-3m", "share_of_atoms": 0.424, "formation_energy_eV_per_atom": -0.152, "structure_is_from": "the Materials Project"}], "energy_above_that_mixture_meV_per_atom": 35}, "notes_on_the_results": {"notes": ["DFT reaches this structure both by itself and after a learned potential has taken the relaxation's first steps. No distortion of lower symmetry was looked for, except any that an order of spins or orbitals brings, so the crystal may be unstable against one.", "The crystal's relaxation began in space group P-62m with 6 atoms in the primitive cell, and ended within 0.03 Å of the higher symmetry of space group P6/mmm.", "Learned potentials relaxed some other structures of this formula and put them higher, and DFT didn't calculate them. The nearest is in space group C2/m, and is estimated to lie about 80 meV per atom higher.", "The relaxed crystal is itself among the listed phases, one built by analogy.", "No lower state came from starting with parallel or opposed spins."]}, "run_times": {"relaxation_and_ground_state": ["The learned potential PET-MAD, first guess at the structure, which DFT may not use (6 atoms): 11 s on 4 vCPUs (Intel Xeon).", "r²SCAN single point, 9 runs: from 5 s (6 atoms, 252 k-points, light settings) to 13 s (12 atoms, 126 k-points, spin-polarised, light settings) on 4 vCPUs, summing to 73 s.", "r²SCAN single point (12 atoms, 144 k-points, spin-polarised, light settings): 11 s on 16 vCPUs (Intel Xeon).", "r²SCAN relaxation, 2 runs (6 atoms): 19 s (150 k-points, 5 steps) and 33 s (392 k-points, 6 steps) on 4 vCPUs (Intel Xeon).", "r²SCAN single point with band energies (6 atoms, 392 k-points, bands at 136 k-points): 8 s on 4 vCPUs (AMD EPYC).", "Together these used 13 vCPU-minutes."]}}